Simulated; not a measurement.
{"material": "amorphous Si₀.₈Be₀.₂O₁.₈ on GaN", "family": "amorphous insulators on GaN and silicon carbide", "design": {"channel": "GaN", "host": "Si", "guest": "Be", "share": 0.2, "nitrogen": 0}, "what": "one cell of amorphous Si₀.₈Be₀.₂O₁.₈", "formula": "Be9O81Si36", "method": "Quenched from the melt with the learned potential PET-MAD, which also gave the vibrations, and relaxed with its cell in r²SCAN (our DFT code). The gap with vibrations is from one snapshot, so its difference from the gap at rest is noisy. A gap is at Γ. It passes over one filled level for every 20 anions, and up to as many empty ones that are spread over fewer than ten atoms. The optical permittivity is from r²SCAN in VASP.", "check_against_measurements": {"summary": "Barriers for holes were compared with 18 photoemission values from three groups, mostly of simple oxides on GaN. A change of insulator within one group's values was 0.63 eV off, against 1.03 eV for predicting no change, but among the metal oxides alone it was hardly better than predicting no change. Barriers for electrons failed the same check (1.6 eV off, no better than no change), and oxynitrides, the interface's own dipole and the other properties are unchecked.", "properties": {"barrier for holes": {"bar": "missed, with an error in a change of 0.63 eV, where 0.5 was allowed and predicting no change gives 1.03", "least_change_taken_as_resolved": "0.65 eV"}}, "failed": {"barrier for electrons": "an error in a change of 1.63 eV, against a bar of 0.50 and 1.60 for predicting no change"}}, "known_limit": "Against 12 measured cases on GaN and SiC, ten of this method's conduction edges were within about 0.8 eV, as often high as low. MgO's was about 3 eV too low, and that of an oxide of Al and Ti 1.5 eV too high. So a change in the barrier for electrons between insulators was no better than predicting none.", "caveats": ["By our own rule, a cell is partly crystallised if its cations' strongest Bragg peak is over half a perfect crystal's. Glassy ones have 0.15 to 0.4 of it, and some lie between.", "The hybrid's gaps of these glasses can miss those of real films by about 2 eV either way. Silica's is 9.9 eV against a measured 8.9 (Afanas'ev and Stesmans, 2000), and MgO's barriers on GaN are 2.3 eV for holes and 0.1 for electrons, against a measured 1.2 and 2.8 (Supardan and colleagues, 2019)."], "quench_ps": 13.8, "partly_crystallised": false, "density_g_cm3": 2.23, "optical_permittivity_zz": 2.195, "gap_ev": {"r2scan": 5.61, "hse06": 6.703, "dielectric_dependent_pbe0": 9.637, "dielectric_dependent_pbe0_with_vibrations": 9.325}, "cations": {"Be": {"anions_around": 3.333, "median_bond_angstrom": 1.605}, "Si": {"anions_around": 4.0, "median_bond_angstrom": 1.625}}, "largest_force_left_ev_angstrom": 0.053, "structure_from_learned_potential": {"lattice_angstrom": [[12.145, 0.0, 0.0], [0.0, 12.145, 0.0], [0.0, 0.0, 12.145]], "sites_fractional": [["Si", 0.7686, 0.9383, 0.4001], ["O", 0.5786, 0.4163, 0.0335], ["O", 0.4704, 0.2296, 0.6333], ["O", 0.9823, 0.4027, 0.028], ["O", 0.9279, 0.2355, 0.7392], ["Si", 0.2366, 0.9253, 0.2498], ["O", 0.9512, 0.2093, 0.1326], ["Si", 0.1107, 0.6255, 0.3979], ["O", 0.923, 0.3887, 0.2398], ["Si", 0.1301, 0.8839, 0.5976], ["Si", 0.6095, 0.8382, 0.2597], ["O", 0.6387, 0.0902, 0.1814], ["O", 0.722, 0.0628, 0.3832], ["Si", 0.8641, 0.4914, 0.299], ["O", 0.8794, 0.1588, 0.9434], ["Be", 0.9471, 0.0075, 0.6679], ["Si", 0.9259, 0.1022, 0.0581], ["O", 0.2906, 0.343, 0.5944], ["Si", 0.4185, 0.3285, 0.5606], ["Be", 0.4492, 0.9832, 0.3538], ["Si", 0.596, 0.503, 0.5639], ["Si", 0.2529, 0.3148, 0.7192], ["O", 0.0411, 0.6775, 0.0833], ["O", 0.903, 0.9123, 0.4], ["Si", 0.0457, 0.723, 0.9543], ["O", 0.6179, 0.7057, 0.2799], ["O", 0.2892, 0.8023, 0.2482], ["Si", 0.417, 0.381, 0.3296], ["Si", 0.9149, 0.5686, 0.7884], ["O", 0.9491, 0.0184, 0.8005], ["Be", 0.8345, 0.9103, 0.1763], ["O", 0.3054, 0.4508, 0.3511], ["O", 0.4376, 0.6507, 0.3119], ["O", 0.8877, 0.6007, 0.2249], ["O", 0.6795, 0.8857, 0.7014], ["O", 0.965, 0.3959, 0.5902], ["O", 0.4096, 0.3311, 0.2073], ["Si", 0.5163, 0.5307, 0.997], ["Si", 0.9569, 0.1484, 0.8361], ["O", 0.1139, 0.9256, 0.312], ["O", 0.0684, 0.5873, 0.5159], ["O", 0.1012, 0.5204, 0.3149], ["O", 0.5236, 0.8849, 0.3479], ["Si", 0.6286, 0.1302, 0.3092], ["Si", 0.6074, 0.8984, 0.5873], ["O", 0.2896, 0.1673, 0.1785], ["O", 0.1707, 0.4729, 0.9374], ["O", 0.4768, 0.4455, 0.5827], ["O", 0.9721, 0.8287, 0.9338], ["O", 0.1465, 0.9528, 0.8605], ["O", 0.3881, 0.5133, 0.9664], ["O", 0.6153, 0.0345, 0.5928], ["Si", 0.1499, 0.0709, 0.9323], ["Si", 0.6086, 0.1213, 0.8902], ["O", 0.7819, 0.3462, 0.0756], ["O", 0.7105, 0.4, 0.8654], ["O", 0.3261, 0.8432, 0.7715], ["O", 0.125, 0.8062, 0.7078], ["O", 0.5805, 0.5733, 0.8856], ["O", 0.7348, 0.4647, 0.2946], ["O", 0.3113, 0.3181, 0.0098], ["O", 0.9154, 0.8188, 0.1851], ["Si", 0.7162, 0.0188, 0.6857], ["Si", 0.3101, 0.6801, 0.2887], ["Si", 0.6791, 0.5205, 0.8143], ["O", 0.6475, 0.2218, 0.9651], ["Si", 0.0242, 0.857, 0.3797], ["O", 0.2354, 0.6683, 0.4011], ["O", 0.4808, 0.8507, 0.5949], ["Be", 0.5265, 0.6408, 0.2115], ["O", 0.6948, 0.8659, 0.4858], ["O", 0.9147, 0.5905, 0.6554], ["O", 0.3277, 0.0007, 0.3177], ["O", 0.7384, 0.8854, 0.276], ["O", 0.5824, 0.8814, 0.1369], ["O", 0.8324, 0.0292, 0.6253], ["O", 0.4929, 0.1515, 0.833], ["O", 0.9995, 0.6245, 0.8744], ["O", 0.2913, 0.1898, 0.7467], ["Si", 0.4166, 0.1485, 0.7256], ["Si", 0.6826, 0.3471, 0.9866], ["Si", 0.9552, 0.5219, 0.5466], ["Si", 0.2146, 0.4792, 0.2557], ["O", 0.0567, 0.9909, 0.6104], ["O", 0.1981, 0.3724, 0.1811], ["O", 0.2632, 0.5912, 0.199], ["Be", 0.3867, 0.1007, 0.2413], ["Si", 0.1993, 0.834, 0.8162], ["O", 0.7923, 0.5911, 0.8299], ["Be", 0.5462, 0.6612, 0.3886], ["O", 0.2629, 0.9004, 0.5736], ["O", 0.0758, 0.815, 0.4949], ["Be", 0.0515, 0.4493, 0.9407], ["O", 0.1732, 0.7464, 0.9128], ["O", 0.0876, 0.1686, 0.8644], ["O", 0.6672, 0.4106, 0.4932], ["Be", 0.3023, 0.0599, 0.086], ["Si", 0.293, 0.4274, 0.9317], ["O", 0.5232, 0.6157, 0.0957], ["Si", 0.2999, 0.2929, 0.1384], ["O", 0.5325, 0.4478, 0.3286], ["O", 0.5838, 0.6154, 0.4956], ["Si", 0.9942, 0.3475, 0.7108], ["O", 0.849, 0.0149, 0.1157], ["O", 0.4043, 0.0244, 0.6836], ["O", 0.2682, 0.0976, 0.971], ["O", 0.0324, 0.7219, 0.3228], ["Si", 0.966, 0.7009, 0.1911], ["O", 0.6533, 0.5173, 0.6837], ["O", 0.4348, 0.0453, 0.1278], ["O", 0.037, 0.0332, 0.0083], ["Si", 0.6498, 0.3897, 0.3623], ["O", 0.9639, 0.441, 0.805], ["O", 0.3169, 0.3932, 0.8042], ["Si", 0.3693, 0.9015, 0.6559], ["Be", 0.004, 0.9406, 0.8958], ["O", 0.2258, 0.9665, 0.1284], ["O", 0.4259, 0.2955, 0.4312], ["O", 0.6988, 0.0906, 0.7959], ["Si", 0.561, 0.0115, 0.103], ["O", 0.1229, 0.3304, 0.7204], ["O", 0.8911, 0.5176, 0.4293], ["O", 0.5924, 0.0194, 0.9748], ["O", 0.6528, 0.2604, 0.3284], ["O", 0.4981, 0.1015, 0.3349], ["Si", 0.911, 0.3376, 0.115]]}, "structure_after_r2scan": {"lattice_angstrom": [[12.0, 0.227, 0.015], [0.227, 12.425, 0.162], [0.015, 0.162, 11.934]], "sites_fractional": [["Si", 0.7686, 0.9372, 0.4062], ["O", 0.5801, 0.4174, 0.038], ["O", 0.4688, 0.2233, 0.6301], ["O", 0.9824, 0.3894, 0.023], ["O", 0.9215, 0.2482, 0.7481], ["Si", 0.2393, 0.9241, 0.2484], ["O", 0.9582, 0.2051, 0.1409], ["Si", 0.109, 0.6245, 0.3944], ["O", 0.9303, 0.3889, 0.2398], ["Si", 0.1356, 0.8828, 0.5977], ["Si", 0.609, 0.8385, 0.2637], ["O", 0.6386, 0.0891, 0.1833], ["O", 0.7204, 0.0599, 0.3883], ["Si", 0.8639, 0.4895, 0.2952], ["O", 0.8766, 0.1585, 0.9515], ["Be", 0.9515, 0.0144, 0.666], ["Si", 0.9287, 0.1021, 0.0678], ["O", 0.2886, 0.3459, 0.5902], ["Si", 0.4186, 0.3257, 0.5581], ["Be", 0.4487, 0.9814, 0.3595], ["Si", 0.5989, 0.4907, 0.5598], ["Si", 0.2516, 0.3182, 0.7178], ["O", 0.0365, 0.6755, 0.0806], ["O", 0.9044, 0.9105, 0.3998], ["Si", 0.0416, 0.7267, 0.9511], ["O", 0.6181, 0.7075, 0.2757], ["O", 0.293, 0.8021, 0.245], ["Si", 0.4184, 0.3786, 0.323], ["Si", 0.9106, 0.577, 0.7865], ["O", 0.9489, 0.0279, 0.8], ["Be", 0.8307, 0.9121, 0.1812], ["O", 0.3074, 0.4529, 0.3437], ["O", 0.4391, 0.6477, 0.3061], ["O", 0.8838, 0.5992, 0.2214], ["O", 0.6929, 0.8954, 0.7152], ["O", 0.9587, 0.4024, 0.5931], ["O", 0.41, 0.3254, 0.2025], ["Si", 0.5128, 0.5279, 0.9951], ["Si", 0.9529, 0.1533, 0.8399], ["O", 0.1137, 0.9204, 0.3077], ["O", 0.0654, 0.5845, 0.5137], ["O", 0.1, 0.526, 0.3084], ["O", 0.5228, 0.882, 0.3553], ["Si", 0.6261, 0.1283, 0.3118], ["Si", 0.6153, 0.9015, 0.6017], ["O", 0.2847, 0.1703, 0.1795], ["O", 0.1661, 0.4752, 0.934], ["O", 0.4797, 0.436, 0.5823], ["O", 0.9711, 0.8361, 0.9324], ["O", 0.1479, 0.9531, 0.8639], ["O", 0.3833, 0.5079, 0.9692], ["O", 0.6143, 0.0346, 0.5983], ["Si", 0.151, 0.0686, 0.9339], ["Si", 0.6116, 0.1266, 0.8908], ["O", 0.7825, 0.3357, 0.083], ["O", 0.7185, 0.399, 0.8703], ["O", 0.3309, 0.8448, 0.7815], ["O", 0.1295, 0.8089, 0.7122], ["O", 0.5719, 0.5637, 0.8763], ["O", 0.7358, 0.4573, 0.2875], ["O", 0.3086, 0.3153, 0.0043], ["O", 0.9004, 0.8125, 0.1746], ["Si", 0.7214, 0.0256, 0.688], ["Si", 0.3095, 0.6791, 0.283], ["Si", 0.6793, 0.5143, 0.8122], ["O", 0.6416, 0.2265, 0.9647], ["Si", 0.0268, 0.854, 0.3804], ["O", 0.2339, 0.6651, 0.397], ["O", 0.4912, 0.8523, 0.6114], ["Be", 0.5282, 0.647, 0.2031], ["O", 0.6999, 0.866, 0.4974], ["O", 0.9064, 0.5961, 0.6506], ["O", 0.3263, 0.9975, 0.3189], ["O", 0.7357, 0.8854, 0.283], ["O", 0.5825, 0.8859, 0.139], ["O", 0.8353, 0.0353, 0.62], ["O", 0.4915, 0.1475, 0.8337], ["O", 0.9928, 0.6397, 0.8648], ["O", 0.2888, 0.1945, 0.7473], ["Si", 0.4136, 0.1459, 0.7254], ["Si", 0.6838, 0.3444, 0.991], ["Si", 0.9498, 0.5253, 0.5446], ["Si", 0.2151, 0.4849, 0.2473], ["O", 0.0608, 0.9898, 0.607], ["O", 0.1983, 0.3801, 0.1756], ["O", 0.2625, 0.5961, 0.1913], ["Be", 0.3831, 0.1, 0.2438], ["Si", 0.2019, 0.8349, 0.8225], ["O", 0.785, 0.5908, 0.83], ["Be", 0.5473, 0.6549, 0.3839], ["O", 0.2702, 0.8965, 0.5753], ["O", 0.0827, 0.813, 0.4969], ["Be", 0.0487, 0.4427, 0.9364], ["O", 0.1733, 0.7462, 0.9183], ["O", 0.0851, 0.1671, 0.8659], ["O", 0.6706, 0.3993, 0.4884], ["Be", 0.3043, 0.0638, 0.0845], ["Si", 0.2903, 0.4271, 0.9287], ["O", 0.5218, 0.6167, 0.0876], ["Si", 0.2974, 0.2929, 0.1362], ["O", 0.533, 0.4421, 0.3202], ["O", 0.585, 0.6024, 0.4902], ["Si", 0.9896, 0.3547, 0.7163], ["O", 0.8536, 0.0192, 0.1317], ["O", 0.3973, 0.0252, 0.6865], ["O", 0.2708, 0.0983, 0.9662], ["O", 0.0271, 0.7232, 0.3221], ["Si", 0.958, 0.6993, 0.1881], ["O", 0.6602, 0.5039, 0.6792], ["O", 0.4352, 0.0505, 0.1275], ["O", 0.039, 0.0324, 0.0134], ["Si", 0.6516, 0.3822, 0.3556], ["O", 0.9653, 0.4515, 0.8081], ["O", 0.3164, 0.3954, 0.7995], ["Si", 0.3733, 0.9025, 0.664], ["Be", 0.0043, 0.9458, 0.8974], ["O", 0.2302, 0.9708, 0.1259], ["O", 0.4273, 0.2944, 0.4276], ["O", 0.7047, 0.1015, 0.7946], ["Si", 0.5632, 0.0145, 0.1042], ["O", 0.1197, 0.3332, 0.7243], ["O", 0.8858, 0.5203, 0.426], ["O", 0.6029, 0.0238, 0.9761], ["O", 0.6516, 0.2552, 0.3248], ["O", 0.4948, 0.0983, 0.3385], ["Si", 0.9147, 0.331, 0.1185]]}, "run_times": ["r²SCAN and HSE06 on the channel's crystal in our DFT code (4 atoms): 11 s on 16 vCPUs (Intel Xeon).", "melt, quench and vibrations of the glass with PET-MAD, 6 runs (126 atoms): 2,245 to 2,468 s each on 4 vCPUs (AMD EPYC).", "r²SCAN relaxation of the glass in our DFT code, 6 runs (126 atoms): 110 to 371 s each on 16 vCPUs (AMD EPYC).", "levels of the glass in our DFT code, once with HSE06 and twice with dielectric-dependent PBE0, 6 runs (126 atoms): 200 to 376 s each on 16 vCPUs (AMD EPYC, Intel Xeon).", "melt and quench of the insulator on the channel with PET-MAD, 10 runs (303 atoms): 784 to 2,208 s each on 16 vCPUs (AMD EPYC, Intel Xeon).", "r²SCAN relaxation of the stack in our DFT code, 10 runs (393 atoms): 309 to 665 s each on 16 vCPUs (AMD EPYC, Intel Xeon)."]}